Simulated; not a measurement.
{"material": "amorphous SiO₂/largely crystalline HfO₂ with an oxide layer of 75% Lu and 25% La", "family": "dipole layers between amorphous silica and largely crystalline hafnia", "design": {"dopant": "La", "codopant": "Lu", "share": 75}, "added_cations_1e14_per_cm2": {"La": 1.81, "Lu": 5.44}, "method": "Learned potentials made this structure. NEP89 quenched the two films, and PET-MAD relaxed them, and then, with every mass set to 25 u, melted the middle of the stack at 5000 K, held it at 3200 K for 4.5 ps, cooled it to 1400 K in 9 ps and then to 100 K, and relaxed it. r²SCAN at 500 eV (PAW, Γ point, dipole correction) then relaxed it for up to 12 steps, towards 0.12 eV/Å. Atoms tagged 0 stayed where the potentials put them, and those tagged 2 moved as one body. The undoped stacks' and crystalline oxides' values were calculated beforehand in the DFT code, with the same PAW files. A threshold shift is the vacuum step of a blank, which is the same stack with a layer of HfO₂, less this stack's.", "check_against_measurements": "This method missed its check: for six elements, differences between mean shifts were 0.32 V off, where 0.25 was allowed and predicting no change gives 0.44. That supports a large change's direction, and not its size. The other quantities are unchecked. No measured shift was compared for Lu.", "limits": "There is no silicon channel, gate metal or fixed charge, and the layer was put at the interface by hand. The potentials have no explicit long-range electrostatics. PET-MAD's energies favour large dipoles more than r²SCAN's do, so it probably exaggerates differences between layers. The slab's free faces can set its gap. The melt's height is fixed by an assumed volume for each oxide, which the added thickness mostly repeats.", "note": "This is one small glass. Its step scatters from glass to glass by 0.6 to 1.2 V, depending on the layer, so only the mean of many is a prediction. A state's shares are as the DFT code divides it among the atoms, and another division would give other shares.", "zero_of_the_shifts": "The blank only adds HfO₂ to HfO₂, which should shift nothing, yet its vacuum step lies 0.26 ± 0.05 V from that of the stack with no layer, for an unknown cause. So the zero of these shifts is unsure by about that much, and those from the blank were mostly more negative than the measured ones.", "threshold_shift_of_all_cells_V": {"mean": -0.294, "standard_error": 0.073, "cells": 128, "mean_from_the_stack_with_no_layer": -0.029}, "r2SCAN": {"vacuum_step_hafnia_less_silica_eV": -1.583, "slab_gap_eV": 4.426, "highest_filled_state_shares": {"O": 0.92, "Si": 0.03, "Hf": 0.0, "Lu": 0.05, "La": 0.0}, "lowest_empty_state_shares": {"O": 0.39, "Si": 0.0, "Hf": 0.39, "Lu": 0.05, "La": 0.17}, "threshold_shift_V": -0.246, "largest_force_left_eV_per_angstrom": 0.094, "dopants": {"La": {"effective_coordination_number": 4.36, "oxygen_bond_angstrom": 2.384, "share_of_its_oxygens_on_Si": 0.25, "share_of_its_oxygens_on_Hf": 0.5}, "Lu": {"effective_coordination_number": 5.19, "oxygen_bond_angstrom": 2.187, "share_of_its_oxygens_on_Si": 0.36, "share_of_its_oxygens_on_Hf": 0.68}}, "Si_O_Si_bridges": 43, "oxygens_on_one_Si": 10, "O_O_bonds": 0}, "structure_from_the_learned_potentials": {"cell_angstrom": [10.5, 10.5, 29.0], "elements": "O O Si O O Si O O O O Si Si O Si O O Si Si Si O Si O O O Si Si O O O O Si Si O O O O Si O O O O O Si O Si Si O Si O O O O Si O O O O O O O O Si O Si Si Si O O Si O O O O O Hf O O O O O O Hf Hf Hf Hf O Hf Hf O O O O O O O Hf O Hf O O O O O O Hf O Hf Hf O O Hf O Hf O O O O O Hf Hf Hf O O Hf O O O Hf O O O Hf Hf O O Hf O O O O Hf Hf O O O Lu O O O Lu O O O O O Lu O O Lu O Lu Lu La La", "tags": "10011100110111100111001010010100011010000001010000110001011001111111010121122121211112211111222221211221122211222122111111112222111221221211222211111111111111111111", "positions_angstrom": [[2.815, 4.168, 11.84], [4.109, 6.675, 7.309], [1.584, 4.051, 7.832], [9.134, 3.562, 12.021], [7.146, 5.351, 11.229], [2.169, 3.282, 10.61], [2.352, 7.379, 5.556], [8.678, 5.124, 7.449], [3.266, 9.768, 9.797], [8.935, 3.251, 9.534], [1.629, 8.667, 6.276], [7.814, 4.371, 12.419], [0.868, 8.738, 13.037], [1.749, 9.316, 9.274], [7.81, 9.407, 12.304], [1.655, 8.47, 7.902], [7.398, 9.168, 8.365], [3.41, 5.701, 12.074], [7.814, 0.048, 11.193], [9.207, 8.284, 14.513], [3.836, 0.393, 6.134], [2.869, 3.189, 7.364], [4.171, 5.91, 13.542], [0.127, 3.354, 7.668], [10.469, 9.349, 14.246], [7.943, 5.652, 6.085], [7.91, 9.407, 5.265], [0.948, 8.545, 10.411], [6.96, 10.434, 7.445], [2.19, 6.747, 11.926], [5.672, 6.67, 7.729], [6.789, 10.482, 5.824], [5.194, 10.15, 5.584], [1.438, 0.396, 8.818], [4.416, 5.911, 16.142], [5.534, 3.272, 6.49], [0.835, 7.682, 11.792], [0.074, 8.82, 5.788], [6.182, 8.06, 8.424], [6.534, 6.389, 6.397], [7.602, 4.289, 5.213], [2.514, 9.981, 5.882], [3.943, 3.288, 6.134], [6.539, 1.075, 11.3], [9.007, 8.393, 5.991], [4.845, 6.849, 14.802], [3.984, 0.674, 7.739], [2.973, 6.073, 6.303], [8.116, 2.613, 7.116], [3.692, 1.853, 5.38], [9.94, 6.918, 11.842], [1.872, 4.33, 9.41], [9.042, 3.619, 7.964], [3.614, 4.779, 5.48], [7.008, 1.477, 5.18], [4.567, 5.906, 10.934], [8.846, 6.849, 5.438], [3.145, 2.071, 10.046], [6.73, 3.254, 12.915], [8.65, 8.45, 7.589], [5.913, 5.393, 8.697], [3.048, 0.758, 9.086], [0.747, 2.593, 10.962], [9.631, 2.561, 10.857], [5.764, 2.357, 11.908], [5.782, 5.008, 10.314], [9.116, 9.676, 16.616], [5.509, 3.428, 10.65], [7.038, 2.917, 5.95], [7.767, 9.722, 9.791], [1.665, 5.462, 7.054], [9.116, 1.048, 11.076], [0.399, 6.05, 23.814], [9.112, 4.42, 18.149], [2.447, 4.27, 19.65], [8.04, 7.791, 21.805], [5.319, 0.796, 22.0], [10.017, 0.382, 14.125], [8.084, 2.54, 23.76], [6.634, 9.438, 19.763], [0.394, 2.55, 23.819], [5.298, 9.521, 18.241], [2.459, 7.857, 19.658], [7.94, 8.045, 16.277], [5.114, 6.023, 18.328], [0.392, 9.553, 23.82], [6.792, 4.291, 23.387], [7.763, 7.675, 19.748], [9.096, 6.056, 20.193], [3.968, 2.488, 20.022], [6.428, 7.588, 17.889], [9.048, 7.791, 18.21], [8.04, 4.289, 21.802], [8.084, 9.536, 23.766], [5.319, 4.296, 21.997], [1.542, 7.801, 23.391], [0.069, 0.798, 22.003], [2.568, 0.778, 19.554], [2.789, 7.807, 21.804], [3.896, 6.056, 20.009], [1.06, 7.997, 17.995], [8.039, 0.788, 21.807], [5.319, 7.799, 21.999], [5.917, 2.312, 16.172], [5.251, 2.567, 18.345], [0.067, 7.801, 22.004], [4.204, 2.547, 22.286], [6.79, 7.792, 23.39], [6.611, 2.666, 19.858], [1.21, 4.177, 17.846], [1.54, 0.801, 23.394], [8.089, 6.035, 23.76], [9.455, 2.545, 22.288], [6.533, 6.033, 19.881], [5.643, 2.544, 23.814], [2.835, 9.552, 23.764], [1.453, 2.509, 19.857], [1.01, 0.734, 17.872], [7.818, 4.393, 19.71], [10.254, 9.598, 18.445], [0.006, 6.046, 17.816], [3.808, 4.206, 18.058], [3.94, 9.562, 20.044], [7.675, 0.847, 19.842], [2.79, 4.299, 21.801], [2.84, 6.051, 23.755], [2.837, 2.554, 23.763], [9.457, 6.045, 22.288], [6.37, 9.647, 16.35], [4.006, 8.225, 14.905], [3.774, 7.904, 18.019], [9.453, 9.548, 22.292], [6.788, 0.791, 23.391], [3.91, 0.721, 17.92], [5.646, 6.045, 23.811], [4.207, 6.048, 22.282], [9.091, 2.608, 20.213], [0.069, 4.296, 22.003], [1.37, 6.044, 19.565], [1.381, 9.613, 19.863], [1.544, 4.298, 23.389], [4.202, 9.548, 22.29], [5.642, 9.544, 23.818], [2.79, 0.805, 21.808], [9.371, 2.406, 16.198], [0.638, 1.209, 15.698], [8.138, 5.303, 13.669], [6.473, 7.093, 14.821], [9.148, 9.544, 20.167], [2.648, 4.409, 16.229], [4.602, 1.852, 12.903], [8.95, 0.864, 18.358], [2.456, 2.398, 15.441], [1.124, 9.496, 15.467], [6.381, 0.846, 18.244], [2.354, 7.936, 16.2], [1.319, 6.092, 16.184], [8.925, 6.236, 16.333], [8.201, 7.413, 12.84], [6.38, 4.388, 17.959], [7.762, 0.833, 16.528], [10.303, 2.592, 18.447], [7.864, 4.31, 15.857], [4.366, 1.122, 14.969]]}, "structure_after_r2SCAN": {"cell_angstrom": [10.5, 10.5, 29.0], "elements": "O O Si O O Si O O O O Si Si O Si O O Si Si Si O Si O O O Si Si O O O O Si Si O O O O Si O O O O O Si O Si Si O Si O O O O Si O O O O O O O O Si O Si Si Si O O Si O O O O O Hf O O O O O O Hf Hf Hf Hf O Hf Hf O O O O O O O Hf O Hf O O O O O O Hf O Hf Hf O O Hf O Hf O O O O O Hf Hf Hf O O Hf O O O Hf O O O Hf Hf O O Hf O O O O Hf Hf O O O Lu O O O Lu O O O O O Lu O O Lu O Lu Lu La La", "tags": "10011100110111100111001010010100011010000001010000110001011001111111010121122121211112211111222221211221122211222122111111112222111221221211222211111111111111111111", "positions_angstrom": [[2.713, 4.195, 11.815], [4.109, 6.675, 7.309], [1.584, 4.051, 7.832], [9.108, 3.672, 11.99], [7.016, 5.388, 11.15], [2.103, 3.268, 10.6], [2.352, 7.379, 5.556], [8.678, 5.124, 7.449], [3.182, 9.797, 9.806], [8.908, 3.295, 9.532], [1.629, 8.667, 6.276], [7.728, 4.421, 12.308], [0.765, 8.731, 12.96], [1.678, 9.372, 9.234], [7.542, 9.571, 12.29], [1.655, 8.47, 7.902], [7.398, 9.168, 8.365], [3.223, 5.768, 11.905], [7.684, 0.137, 11.12], [9.013, 8.446, 14.281], [3.836, 0.393, 6.134], [2.869, 3.189, 7.364], [3.953, 6.084, 13.35], [0.127, 3.354, 7.668], [10.262, 9.507, 13.997], [7.943, 5.652, 6.085], [7.91, 9.407, 5.265], [0.775, 8.682, 10.34], [6.96, 10.434, 7.445], [1.954, 6.741, 11.707], [5.672, 6.67, 7.729], [6.789, 10.482, 5.824], [5.194, 10.15, 5.584], [1.415, 0.437, 8.726], [4.112, 6.202, 15.882], [5.534, 3.272, 6.49], [0.645, 7.741, 11.66], [0.074, 8.82, 5.788], [6.182, 8.06, 8.424], [6.534, 6.389, 6.397], [7.602, 4.289, 5.213], [2.514, 9.981, 5.882], [3.943, 3.288, 6.134], [6.403, 1.151, 11.05], [9.007, 8.393, 5.991], [4.562, 7.104, 14.542], [3.984, 0.674, 7.739], [2.973, 6.073, 6.303], [8.116, 2.613, 7.116], [3.692, 1.853, 5.38], [9.707, 7.059, 11.678], [1.833, 4.327, 9.408], [9.042, 3.619, 7.964], [3.614, 4.779, 5.48], [7.008, 1.477, 5.18], [4.402, 5.951, 10.786], [8.846, 6.849, 5.438], [3.085, 2.069, 10.038], [6.681, 3.25, 12.759], [8.65, 8.45, 7.589], [5.913, 5.393, 8.697], [3.015, 0.771, 9.059], [0.689, 2.576, 10.977], [9.572, 2.606, 10.859], [5.658, 2.387, 11.771], [5.653, 5.042, 10.265], [8.728, 9.992, 16.236], [5.346, 3.483, 10.574], [7.038, 2.917, 5.95], [7.794, 9.704, 9.79], [1.665, 5.462, 7.054], [8.988, 1.126, 11.06], [-0.067, 6.352, 23.476], [8.708, 4.698, 17.83], [2.023, 4.557, 19.315], [7.573, 8.093, 21.468], [4.853, 1.098, 21.663], [9.854, 0.525, 13.691], [7.617, 2.842, 23.422], [6.213, 9.72, 19.464], [-0.072, 2.852, 23.482], [4.894, 9.801, 17.949], [2.029, 8.137, 19.322], [7.602, 8.33, 15.974], [4.712, 6.328, 18.036], [-0.074, 9.855, 23.483], [6.325, 4.593, 23.049], [7.359, 7.97, 19.41], [8.66, 6.356, 19.86], [3.534, 2.763, 19.68], [6.048, 7.89, 17.574], [8.66, 8.124, 17.877], [7.573, 4.591, 21.464], [7.617, 9.838, 23.428], [4.852, 4.598, 21.659], [1.075, 8.103, 23.054], [-0.398, 1.1, 21.666], [2.142, 1.075, 19.194], [2.323, 8.109, 21.467], [3.454, 6.361, 19.695], [0.665, 8.258, 17.647], [7.573, 1.09, 21.47], [4.852, 8.101, 21.661], [5.513, 2.587, 15.909], [4.849, 2.861, 18.022], [-0.4, 8.103, 21.667], [3.737, 2.849, 21.948], [6.324, 8.094, 23.052], [6.191, 2.958, 19.526], [0.813, 4.454, 17.484], [1.073, 1.103, 23.057], [7.622, 6.337, 23.422], [8.988, 2.847, 21.951], [6.107, 6.339, 19.572], [5.176, 2.846, 23.476], [2.368, 9.854, 23.427], [1.025, 2.804, 19.525], [0.612, 1.045, 17.529], [7.393, 4.687, 19.382], [9.863, 9.892, 18.105], [-0.358, 6.318, 17.439], [3.412, 4.511, 17.751], [3.505, 9.862, 19.71], [7.263, 1.133, 19.507], [2.324, 4.601, 21.463], [2.374, 6.353, 23.418], [2.371, 2.856, 23.425], [8.99, 6.347, 21.95], [5.932, 9.952, 16.022], [3.716, 8.477, 14.6], [3.382, 8.181, 17.709], [8.986, 9.85, 21.954], [6.322, 1.093, 23.054], [3.5, 0.984, 17.566], [5.18, 6.347, 23.473], [3.74, 6.35, 21.945], [8.66, 2.899, 19.877], [-0.398, 4.598, 21.665], [0.944, 6.32, 19.228], [0.954, 9.904, 19.51], [1.078, 4.6, 23.052], [3.736, 9.85, 21.952], [5.175, 9.846, 23.48], [2.323, 1.107, 21.47], [8.954, 2.654, 15.854], [0.244, 1.499, 15.327], [7.95, 5.422, 13.525], [6.193, 7.327, 14.527], [8.734, 9.842, 19.83], [2.295, 4.646, 15.894], [4.503, 1.872, 12.75], [8.539, 1.136, 18.024], [2.095, 2.632, 15.152], [0.841, 9.793, 15.26], [5.956, 1.118, 17.951], [2.033, 8.166, 15.88], [0.985, 6.35, 15.828], [8.551, 6.518, 16.057], [7.948, 7.523, 12.667], [5.976, 4.684, 17.67], [7.337, 1.114, 16.207], [9.888, 2.872, 18.112], [7.438, 4.555, 15.641], [3.99, 1.185, 14.787]]}, "run_times": ["melt and quench of 2 cells with the learned potential PET-MAD, 64 runs (164 atoms): 2,063 to 4,478 s each on 4 vCPUs (AMD EPYC, Intel Xeon).", "r²SCAN relaxation, 128 runs (164 atoms): 134 to 1,118 s each on 16 vCPUs (AMD EPYC, Intel Xeon).", "HSE06 single point, 4 runs (164 atoms): 460 to 933 s each on 16 vCPUs (AMD EPYC, Intel Xeon)."]}